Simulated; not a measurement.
{"formula": "Hf2ZrCo", "space_group": "P4/mmm", "property": "electric field gradients and quadrupole couplings", "method": {"name": "r²SCAN", "program": "dft", "known_error": "In our tests on 74 crystals, none a known magnet or with a U, 83 quadrupole couplings lay typically 10% from the measured ones, but small ones can be far off, and in four salts with nearly degenerate d orbitals Fe's Mössbauer splittings were mostly 1.6 to 3 times too large."}, "notes": ["The gradients are for atoms at rest. Vzz is the tensor's principal value of largest size. A coupling is the size of eQVzz/h, for the isotope's tabulated quadrupole moment Q (Stone, IAEA, INDC(NDS)-0833, 2021).", "Spin–orbit coupling is left out, which can move the gradients at and beside Hf. In our tests it moved some heavy elements' by next to nothing, and Bi's in Bi₂Se₃ by over half.", "The gradients are those of the magnetic state, whose order, uneven filling of the orbitals or slight distortion can give a site a gradient or an asymmetry that the structure's symmetry forbids. Where it makes a site's atoms differ, the largest is given. An NQR line leaves out the hyperfine field of that order, which would split it.", "The remaining notes are on the crystal's structure and ground state.", "r²SCAN puts the magnetic metals Cr, Fe and Co too low in energy beside many of their compounds, so one that has been made can seem unstable, most of all where that element is among its competing phases.", "r²SCAN can give a metal moments that are too large, or that the real one lacks, and can choose the wrong order."], "caution": "Some of these results are doubtful; see the notes after them.", "values": {"sites": {"Hf": {"Vzz_1e21_V_per_m2": 4.83, "asymmetry": 0.0, "isotope": "177Hf", "quadrupole_coupling_size_MHz": 393, "highest_NQR_line_MHz": 84.3}, "Zr": {"Vzz_1e21_V_per_m2": -0.22, "asymmetry": 0.0, "isotope": "91Zr", "quadrupole_coupling_size_MHz": 0.943, "highest_NQR_line_MHz": 0.283}, "Co": {"Vzz_1e21_V_per_m2": -1.72, "asymmetry": 0.0, "Vzz_axis": "along c", "isotope": "59Co", "quadrupole_coupling_size_MHz": 17.5, "highest_NQR_line_MHz": 3.75}}}, "structure": {"cell": {"a": 3.189, "c": 7.558}, "sites": [["Hf", "2g", 0, 0, 0.2904], ["Zr", "1c", 0.5, 0.5, 0], ["Co", "1d", 0.5, 0.5, 0.5]], "relaxed_in": "r²SCAN", "starting_structure": "a calculated one from the Alexandria database"}, "ground_state": {"method": "r²SCAN", "program": "dft", "energy_above_hull_meV_per_atom": 54, "magnetic_order": "ferromagnetic"}, "notes_on_the_results": {"notes": ["By Löwdin's projections, Co's d orbitals hold 7.77 electrons, and dxy + dx²−y² − (dxz + dyz)/2 − dz² is −0.03, with z along the axis of Vzz. These counts move charge from anions to cations, so they compare only between sites with like neighbours, and to about 0.03 electron. A positive imbalance makes Vzz more positive, but uneven p orbitals, which aren't counted, often outweigh it.", "At Hf and Zr, a coarser mesh of k-points may change the gradient by up to a quarter, or by 0.04 × 10²¹ V/m² where it is small."]}, "run_times": {"this_property": ["r²SCAN single point with electric field gradients, 2 runs (4 atoms, spin-polarised): 58 s (5,054 k-points) and 2.2 min (12,960 k-points) on 16 vCPUs (Intel Xeon).", "r²SCAN single point (4 atoms, 3,600 k-points, spin-polarised): 33 s on 16 vCPUs (Intel Xeon).", "Together these used 60 vCPU-minutes."]}}